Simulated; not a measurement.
{"formula": "LaCu2Sb2O4S2", "space_group": "I4/mmm", "property": "orbital make-up of the electronic states", "method": {"name": "r²SCAN+rVV10, with Löwdin's projections of the states", "program": "our DFT code", "known_error": "In our tests on 61 crystals, our DFT code and VASP agreed within 0.05 eV on a centre and 1 point on a share nine times in ten, but another choice of orbitals often changes a share by 10 to 60% of itself, and typically moves a centre by 0.1 eV, or by 0.3 for an early metal's d and 0.7 for a metal's p."}, "notes": ["Our DFT code projects the states on free atoms' orbitals, made orthogonal by Löwdin's method, and our own script averages over energy, so counts and shares are approximate.", "A shell's centre is the mean energy of the middle 80% of its filled states, over all its element's atoms, and its marks are the means around their 10% and 90% points. Its count includes its share of the bonds, so a formally empty shell has one too.", "What a shell has below the lowest energy that is counted, as in the 2s bands of N, O and F, is left out, so its count can be short.", "Energies are from the Fermi level, and states are counted down to −12 eV, or −17 for Sb 5s. A shell may have gaps between its marks, so its centre is a mean and needn't be a level. Weight in a distant band can pull a mark far out, and the centre too.", "Densities of states are of both spins, and are converged to about 5%, except beside narrow peaks and in dips. Those at the Fermi level are averaged over about 0.1 eV, so beside a steep edge they take in its tail.", "The rest of the states lies in shells that aren't named, such as most elements' outer s, or in no orbital, as between the atoms. Most metals' empty p shells aren't projected on, so their neighbours' counts and shares take in part of that weight.", "The d shell of La is wide enough to take in part of the neighbours' states, so its weight in the filled states and at the Fermi level can be too high.", "The f shell of La is empty in the free atom, so its count is mixed in from other states, and its weight in the filled states and at the Fermi level depends much on the projection.", "These states are calculated without spin–orbit coupling, which would split Sb 5p."], "structure": {"cell": {"a": 3.814, "c": 23.829}, "sites": [["La", "2a", 0, 0, 0], ["Cu", "4d", 0, 0.5, 0.25], ["Sb", "4e", 0, 0, 0.3916], ["O", "8g", 0, 0.5, 0.0656], ["S", "4e", 0, 0, 0.1933]], "relaxed_in": "r²SCAN+rVV10", "starting_structure": "a calculated one from the Alexandria database"}, "values": {"filled_shells": {"La 5d": {"electrons_per_atom": 1.1, "centre_eV": -4.75, "lower_mark_eV": -7.0, "upper_mark_eV": -2.6}, "La 4f": {"electrons_per_atom": 0.2, "centre_eV": -3.44, "lower_mark_eV": -6.3, "upper_mark_eV": -2.1}, "Cu 3d": {"electrons_per_atom": 9.6, "centre_eV": -2.38, "lower_mark_eV": -4.1, "upper_mark_eV": -0.8}, "Sb 5s": {"electrons_per_atom": 1.7, "centre_eV": -7.64, "lower_mark_eV": -10.8, "upper_mark_eV": -2.0}, "Sb 5p": {"electrons_per_atom": 1.5, "centre_eV": -5.08, "lower_mark_eV": -6.6, "upper_mark_eV": -2.0}, "O 2p": {"electrons_per_atom": 4.9, "centre_eV": -4.3, "lower_mark_eV": -7.3, "upper_mark_eV": -2.5}, "S 3p": {"electrons_per_atom": 4.9, "centre_eV": -3.43, "lower_mark_eV": -5.8, "upper_mark_eV": -0.4}}, "states_at_the_fermi_level_per_eV_per_atom": 0.26, "mean_states_per_eV_per_atom_in_ranges_from_the_fermi_level": {"−1.5 to 0 eV": 0.41, "−0.3 to 0 eV": 0.46, "0 to 0.3 eV": 0.29, "0 to 1.5 eV": 0.087}, "shares_at_the_fermi_level_percent": {"S 3p": 47, "Cu 3d": 39, "Sb 5p": 4, "Sb 5s": 3, "O 2p": 3, "La 5d": 1, "the rest": 4}, "states_at_the_fermi_level_per_eV_per_atom_of_its_element": {"La 5d": 0.016, "La 4f": 0.004, "Cu 3d": 0.57, "Sb 5s": 0.041, "Sb 5p": 0.056, "O 2p": 0.019, "S 3p": 0.68}}, "ground_state": {"method": "r²SCAN+rVV10", "program": "our DFT code", "energy_above_hull_meV_per_atom": 68, "magnetic_order": "none"}, "notes_on_the_results": {"notes": ["Within 1.5 eV of the Fermi level the density of states, per eV and atom and averaged over about 0.1 eV, is highest (0.59) at −0.40 eV. It stays above half of that from −1.23 to −0.03 eV. Within 1.5 eV of the Fermi level it is lowest (0.003) at +0.55 eV."]}, "run_times": {"this_property": ["Our DFT code, r²SCAN+rVV10 single point with density of states (11 atoms, 10×10×10 k-mesh, 17×17×17 k-mesh for the density of states): 76 s on 16 vCPUs (Intel Xeon)."]}}